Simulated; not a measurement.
{"formula": "Mg2SCl2", "space_group": "P-3m1", "property": "effective masses", "method": {"name": "r²SCAN+rVV10 without spin–orbit coupling or phonons, as the bare bands' conductivity masses, averaged over each edge's carriers at 300 K", "program": "The DFT code and BoltzTraP2 26.3.1", "known_error": "In our tests against HSE06 with spin–orbit coupling, r²SCAN's mean masses were 8% off for the electrons of 12 semiconductors and 13% off for the holes of nine, which were mostly too light."}, "notes": ["A carrier's mass is the harmonic mean over directions.", "The distance to the next band is the least at one k-point, among the states within 0.1 eV of the edge.", "Values are capped at 50 mₑ. A heavier mass is only rough, and the interpolation's noise can make it far too light.", "The remaining notes are on the crystal's structure and ground state.", "The gap in r²SCAN+rVV10 is typically 20 to 30% too narrow, by our tests."], "structure": {"cell": {"a": 3.647, "c": 8.812}, "sites": [["Mg", "2d", "1/3", "2/3", 0.1712], ["S", "1a", 0, 0, 0], ["Cl", "2d", "1/3", "2/3", 0.6751]], "relaxed_in": "r²SCAN+rVV10", "starting_structure": "a calculated one from the Alexandria database"}, "values": {"electron_mass_mₑ": 0.51, "electron_masses_by_direction_mₑ": {"in the ab plane": 0.39, "along c": 1.4}, "electron_density_of_states_mass_mₑ": 1.3, "effective_density_of_conduction_states_at_300_K_per_cm3": 3.5e+19, "conduction_bottom_at": "M", "distance_to_the_next_conduction_band_eV": 1.31, "hole_mass_mₑ": 1.4, "hole_masses_by_direction_mₑ": {"in the ab plane": 0.93, "along c": "over 50"}, "hole_density_of_states_mass_mₑ": 4.1, "effective_density_of_valence_states_at_300_K_per_cm3": 2.1e+20, "valence_top_at": "Γ", "distance_to_the_next_valence_band_eV": 0.0}, "ground_state": {"method": "r²SCAN+rVV10", "program": "dft", "energy_above_hull_meV_per_atom": 3, "magnetic_order": "none"}, "notes_on_the_results": {"notes": ["Holes, whose edge lies at Γ: 0.93 mₑ in the ab plane and 1400 along c, with a harmonic mean of 1.39. Their density-of-states mass, with all bands and valleys, is 4.10 mₑ. Two bands meet at the edge, to within 5 meV."]}, "run_times": {"this_property": ["r²SCAN+rVV10 single point with band energies, 3 runs (5 atoms, 144 k-points): from 7 s (bands at 68 k-points) to 11 s (bands at 254 k-points) on 4 vCPUs (Intel Xeon), summing to 27 s.", "r²SCAN+rVV10 single point with band energies, 2 runs (5 atoms, 144 k-points, bands at 320 k-points): 6 to 7 s each on 16 vCPUs (Intel Xeon).", "BoltzTraP2, band interpolation and Boltzmann transport (5 atoms, 3 bands, 493 irreducible k-points): 9 s on 4 vCPUs (AMD EPYC).", "Together these used 5.9 vCPU-minutes."]}}